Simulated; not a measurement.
{"formula": "TbOsB4", "space_group": "Pbam", "property": "plasma frequency and Fermi velocity", "method": {"name": "r²SCAN", "program": "Our DFT code and BoltzTraP2 26.3.1", "known_error": "In our tests on 28 metals, its plasma frequencies missed the measured ones by 13% in the median and were mostly too high, most of all in the magnets Fe and FeSn, at 1.7 and 2.6 times the measured."}, "notes": ["BoltzTraP2 interpolated the bands from 390 irreducible k-points. The sums over the Fermi surface are at 300 K, without spin–orbit coupling. The plasma frequency is Drude's, unscreened. All electrons are taken to have one mean free path λ, which isn't calculated. Correlations that make electrons heavier are left out.", "The remaining notes are on the crystal's structure and ground state.", "Tb is calculated as trivalent, with its 4f electrons held in the core, so their moment and levels are left out. Its PAW file is pslibrary's, regenerated with an added f projector that was set by agreement with VASP.", "The ground state's values with spin–orbit coupling are our DFT code's without it, plus the changes that VASP finds in r²SCAN, since our DFT code can't add it with our PAW files that hold 4f electrons in the core."], "structure": {"cell": {"a": 5.966, "b": 11.544, "c": 3.572}, "sites": [["Tb", "4g", 0.1277, 0.1502, 0], ["Os", "4g", 0.1404, 0.4068, 0], ["B", "4h", 0.0253, 0.6908, 0.5], ["B", "4h", 0.1121, 0.5464, 0.5], ["B", "4h", 0.1372, 0.9699, 0.5], ["B", "4h", 0.2122, 0.8146, 0.5]], "relaxed_in": "r²SCAN", "starting_structure": "a calculated one from the Materials Project"}, "values": {"plasma_frequency_eV": 2.97, "rms_fermi_velocity_1e5_m_per_s": 5.01, "resistivity_times_mean_free_path_1e-16_ohm_m2": 29.8, "lowest_plasma_frequency_eV": 2.66, "highest_plasma_frequency_eV": 3.12, "resistivity_times_mean_free_path_along_best_axis_1e-16_ohm_m2": 25.8, "resistivity_times_mean_free_path_along_worst_axis_1e-16_ohm_m2": 35.6}, "ground_state": {"method": "r²SCAN", "program": "our DFT code", "energy_above_hull_meV_per_atom": 0, "magnetic_order_without_4f_moments": "none"}, "notes_on_the_results": {"notes": ["The plasma frequency is 3.12 eV along a, 3.09 along b and 2.66 along c, with a root mean square of 2.97. On their own k-mesh, these sums have 0.14 states per eV and atom at the Fermi level.", "The resistivity times λ is 25.8 × 10⁻¹⁶ Ω m² along a, 29.5 along b and 35.6 along c, with a harmonic mean of 29.8."]}, "run_times": {"this_property": ["Our DFT code, r²SCAN single point with band energies, 5 runs (24 atoms, 210 k-points): from 13 s (bands at 66 k-points) to 35 s (bands at 390 k-points) on 16 vCPUs (AMD EPYC), summing to 2.0 min.", "BoltzTraP2, band interpolation and Boltzmann transport, 3 runs (24 atoms, 7 bands): from 2 s (161 irreducible k-points) to 3 s (390 irreducible k-points) on 4 vCPUs (AMD EPYC), summing to 8 s.", "Together these used 33 vCPU-minutes."]}}